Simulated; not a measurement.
{"fragment": "NbCl3", "formula": "NbCl3", "face": "NbSi₂(10-12)", "about": "Part of a network of reactions for the thermal atomic layer deposition of NbSi2 on itself. The slab was cut from the crystal at rev-vdW-DF2's lattice (a = 4.810, c = 6.607 Å), and is 7.6 Å thick, with its lowest 52% of atoms held and Si outermost. In rev-vdW-DF2 it had the lowest surface energy, by only 1 to 3%, of 24 endings of 6 low-index faces that aren't polar, each in its smallest cell, at chemical potentials midway between those of the film's equilibria with its two neighbouring solids. In rev-vdW-DF2's tests of this slab with Cl, CO and an adatom, a finer k-mesh than the energies' moved an energy of adsorption by up to 0.006 eV (0.5%), a wider cell (where the site was the same) by 0.01 eV (1.0%), and more held layers by 0.03 eV (2.5%), where the percentages are of those energies' mean size.", "method": "Plane-wave PAW DFT. rev-vdW-DF2 made the structures and vibrations, from starts that learned potentials proposed, and r²SCAN+rVV10, optB88-vdW and RPBE are single points on those structures. optB88-vdW is close kin to rev-vdW-DF2, so their agreement shows little, and RPBE has no dispersion, so it binds large fragments too weakly. A star marks what is adsorbed. Each fragment is alone in its cell on a clean face, where a film that grows is crowded and rough. Energies are electronic, with no zero-point energy unless they say so. The slab is Nb27Si60, with its lowest 45 atoms held, in a cell of 1.53 nm² by 25 Å, with a dipole correction. Its k-mesh is 2×2 shifted for structures and 3×3 shifted for energies, which are extrapolated from a Gaussian smearing of 0.2 eV. Each energy had a search for lower electronic states. rev-vdW-DF2's also tested for a magnet, and the other methods have spin only where it found one. Free molecules and solids were relaxed in rev-vdW-DF2 too, in cells and meshes of their own, and each method has one cutoff for them and the slab. Atoms count as bonded within 1.22 times the sum of their covalent radii plus 0.1 Å, and hollows of different stacking aren't told apart. Wavenumbers are with the slab held still, so by the reduced mass the stretch of a bond to one of its atoms is too low, by up to about half where that atom is much the lighter.", "search": "The learned potential PET-MAD relaxed 112 starts, which were made by docking it at random sites. It then tried 64 changes to the lowest. Another learned potential relaxed 144 more starts. DFT relaxed 5 of the proposed structures.", "known_errors": ["Against 9 binding energies of H, O and small molecules on Ru, Rh and Ir, derived from measurements, the mean absolute error was 0.33 eV (29% of the mean size) in rev-vdW-DF2, 0.49 (43%) in r²SCAN+rVV10, 0.33 (29%) in optB88-vdW and 0.29 (25%) in RPBE. In rev-vdW-DF2, all of them were too strong. RPBE's error is mostly that of NH₃ and two alkanes, which it binds too weakly or not at all. In rev-vdW-DF2, 7 differences between them of over 0.2 eV (0.61 on average) were 25% off, and 100% had the right sign. So rev-vdW-DF2 missed our pass mark (0.2 eV and 25%, with differences under 50% off and 85% right in sign). Trends between faces are barely tested. No measured case had a halogen, a precursor or a large ligand, or was on Mo or a compound.", "In all 26 whole reactions that were checked against tabulated enthalpies (of metal halides, carbonyls and RuO₄), all four methods put the way from the gaseous precursor to the film too far uphill, by a mean 1.6 to 1.9 eV a molecule (47% to 57% of the mean size). Their spread doesn't show this error, and how it's shared among the steps is unknown.", "A random 75 early fragments were searched again, about three times as hard and from another seed. In rev-vdW-DF2 that found a state over 0.1 eV lower (3% of a mean formation energy) in 6 of them, by at most 0.8 eV. The larger ones among them had had about 50 to 65 starts on PET-MAD, where later ones have 112."], "first_starts_that_became_something_else_on_PET-MAD": {"NbCl2* + Cl*": 12}, "adsorption_energy_eV": {"reaction": "NbCl3(g) → NbCl3*", "unpaired_electrons_in_the_gas": 2, "rev-vdW-DF2": -4.36, "r²SCAN+rVV10": -4.39, "optB88-vdW": -4.24, "RPBE": -2.91, "range": "1.48 eV, 37% of their mean size (0.15 eV without RPBE)", "signs": "agree"}, "formation_energy_eV": {"reaction": "Nb(solid) + 3 HCl(g) → NbCl3* + 1.5 H2(g)", "rev-vdW-DF2": -4.59, "r²SCAN+rVV10": -5.02, "optB88-vdW": -4.75, "RPBE": -3.54, "range": "1.48 eV, 33% of their mean size (0.43 eV without RPBE)", "signs": "agree"}, "desorption": {"about": "Whole, by detailed balance with an ideal gas, assuming that every collision sticks with no barrier, on 15 sites a nm². It may react sooner. The adsorbate's atoms vibrate harmonically on a rigid slab, with imaginary modes and those under 50 cm⁻¹ raised to that, which understates the entropy of what is loosely bound.", "°C": [200, 300, 400], "rev-vdW-DF2_zero_point_change_on_adsorbing_eV": 0.04, "free_energy_of_adsorption_at_10_Pa_eV": {"rev-vdW-DF2": [-2.83, -2.53, -2.23], "r²SCAN+rVV10": [-2.86, -2.56, -2.26], "optB88-vdW": [-2.71, -2.41, -2.11], "RPBE": [-1.38, -1.08, -0.78]}, "log10_rate_constant_per_s": {"rev-vdW-DF2": [-26.4, -18.5, -13.0], "r²SCAN+rVV10": [-26.7, -18.8, -13.2], "optB88-vdW": [-25.1, -17.4, -12.1], "RPBE": [-11.0, -5.8, -2.1], "range": [15.7, 13.0, 11.1], "range_without_RPBE": [1.6, 1.4, 1.1]}}, "in_rev-vdW-DF2": {"bonded": "Nb to 2 Nb and 4 Si; Cl to 1 Nb (×2)", "bonds_to_the_slab_Å": {"Nb1–Si(s)": [2.59, 2.62, 2.66, 2.9], "Nb1–Nb(s)": [2.98, 3.43], "Cl2–Nb(s)": [2.57], "Cl4–Nb(s)": [2.6]}, "own_bonds_Å": {"Nb1–Cl2": 2.49, "Nb1–Cl3": 2.37, "Nb1–Cl4": 2.5}, "bader_charge_e": -0.35, "bader_charges_e": {"Nb1": 1.38, "Cl2": -0.6, "Cl3": -0.55, "Cl4": -0.58}, "work_function_eV": {"clean": 4.98, "with_it": 5.32}, "d_band_centre_of_the_bonded_atoms_when_clean_eV": 0.64, "largest_move_of_a_slab_atom_Å": 0.94, "wavenumbers_cm-1": "56 63 80 89 130 153 177 189 215 258 285 347", "poses_and_their_eV_above_it_on_the_structures_mesh": [["Nb to 2 Nb and 4 Si; Cl to 1 Nb (×2)", 0.0], ["Nb to 2 Nb and 4 Si; Cl to 1 Nb (×2)", 0.23], ["Nb to 2 Nb and 4 Si; Cl to 1 Nb (×2); Cl to 1 Si", 0.24], ["Nb to 3 Nb and 3 Si; Cl to 1 Nb (×2)", 0.41]], "structure_Å": "Nb1 0.00 0.00 1.08; Cl2 -1.82 -1.58 1.73; Cl3 1.16 -0.76 3.00; Cl4 0.40 2.32 1.94; Si(s) -0.27 -0.21 -1.52; Nb(s) -2.70 -1.21 -0.65; Nb(s) 0.51 2.36 -0.66; Si(s) 1.55 -1.82 -0.57; Si(s) 2.33 0.54 -0.08; Si(s) -1.98 1.27 -0.01"}, "doubts": ["Some of these results are doubtful; see the notes after them."], "notes_on_the_results": {"doubts": ["It moves distant atoms of the slab by up to 0.94 Å, so its energy may include a change of the face itself."]}, "run_times": ["a search for a fragment's poses with the learned potential PET-MAD (91 atoms): 553 s on 16 vCPUs (AMD EPYC).", "relaxations with a learned potential, and not DFT (91 atoms): 8 s on one shared H100.", "rev-vdW-DF2 relaxation of a slab, 6 runs (87 to 91 atoms): 33 to 217 s each on 16 vCPUs (AMD EPYC).", "rev-vdW-DF2 single point on a slab, with a search for lower electronic states, 3 runs (87 to 91 atoms): 16 to 314 s each on 16 vCPUs (AMD EPYC).", "r²SCAN+rVV10 single point on a slab, with a search for lower electronic states, 2 runs (87 to 91 atoms): 89 to 169 s each on 16 vCPUs (AMD EPYC).", "optB88-vdW single point on a slab, with a search for lower electronic states, 2 runs (87 to 91 atoms): 48 to 63 s each on 16 vCPUs (AMD EPYC).", "RPBE single point on a slab, with a search for lower electronic states, 2 runs (87 to 91 atoms): 24 to 65 s each on 16 vCPUs (AMD EPYC).", "rev-vdW-DF2 force constants of an adsorbate by finite differences in the DFT code (91 atoms): 454 s on 16 vCPUs (AMD EPYC)."]}